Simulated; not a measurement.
{"formula": "K3NiF6", "space_group": "I4/m", "property": "band gap", "method": {"name": "HSE06, without phonons or spin–orbit coupling", "program": "dft", "known_error": "In our tests on 44 magnetic insulators of 3d metals, HSE06 missed the measured gap, mostly an edge of absorption, by 0.7 eV on average, and was usually too wide."}, "notes": ["Whether the gap is direct is judged in the zone of the magnetic cell, which is twice as large as the crystal's primitive cell and folds its bands.", "Excitations within a partly filled d shell can absorb light far below this gap.", "The remaining notes are on the crystal's structure and ground state.", "r²SCAN+U can choose the wrong magnetic order, or give one to a crystal that really has none."], "values": {"band_gap_eV": 3.3, "gap_type": "indirect", "least_direct_gap_eV": 3.35, "sizes_of_the_largest_moments_within_atomic_spheres_μB": {"Ni": 0.85}}, "structure": {"cell": {"a": 5.874, "c": 9.064}, "sites": [["K", "2a", 0, 0, 0], ["K", "4d", 0, 0.5, 0.25], ["Ni", "2b", 0, 0, 0.5], ["F", "4e", 0, 0, 0.2778], ["F", "8h", 0.2201, 0.3695, 0]], "relaxed_in": "r²SCAN+U (U = 2.4 eV on Ni)", "starting_structure": "a calculated one from the Open Quantum Materials Database"}, "ground_state": {"method": "r²SCAN+U", "program": "dft", "energy_above_hull_meV_per_atom": 3, "band_gap_eV": 1.4, "magnetic_order": "antiferromagnetic"}, "run_times": {"this_property": ["HSE06 single point with band energies (20 atoms, 30 k-points, bands at 5 k-points, spin-polarised): 76 s on 16 vCPUs (Intel Xeon)."]}}